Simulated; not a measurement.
{"material": "amorphous Fe₅₇Co₂₁B₁₇C₅", "nominal_atomic_percent": {"B": 17.0, "C": 5.0, "Co": 21.0, "Fe": 57.0}, "how_its_cells_were_made": "The learned potential PET-OMat-S 1.0 cooled 4 melts of about 100 atoms (starting temperature 2500 to 2600 K) at 69 to 73 K/ps, with its pressure corrected to DFT's, to 45% of their starting temperature, and then to 300 K in a few ps. VASP, in r²SCAN at one k-point, with collinear spin from a ferromagnetic start, then relaxed each glass's atoms and volume at 0 K. So fast a quench leaves more disorder than a real glass has, and the composition may really crystallise or unmix.", "cell": "Number 1 of 4. One cell's values scatter about the glass's.", "atoms_in_the_cell": {"B": 17, "C": 5, "Co": 21, "Fe": 57}, "structure": {"method": "A learned potential's quench, relaxed in r²SCAN by VASP.", "cubic_cell_side_angstrom": 10.097, "positions_angstrom": {"B": [[2.92, 8.54, 8.38], [1.35, 7.65, 1.67], [2.58, 9.33, 4.49], [0.93, 5.94, 4.59], [7.24, 0.36, 2.41], [9.89, 2.32, 3.14], [7.97, 8.28, 6.8], [3.86, 9.6, 1.13], [5.56, 4.55, 0.14], [9.6, 5.53, 3.75], [7.55, 4.63, 5.94], [5.86, 1.05, 8.03], [6.36, 0.64, 9.7], [9.47, 4.63, 9.7], [8.46, 6.01, 9.23], [3.65, 4.89, 6.62], [2.55, 0.35, 8.17]], "C": [[3.59, 2.84, 8.94], [7.59, 4.11, 2.4], [0.27, 2.95, 6.12], [6.07, 7.78, 9.98], [3.31, 2.1, 5.03]], "Co": [[1.27, 4.32, 0.21], [1.85, 5.85, 6.38], [4.11, 2.56, 3.27], [5.44, 7.36, 3.38], [2.92, 1.22, 1.59], [0.69, 9.48, 5.07], [4.47, 8.76, 5.21], [3.89, 3.26, 0.59], [6.1, 7.67, 6.37], [0.22, 5.86, 8.24], [7.89, 8.38, 2.54], [5.85, 5.28, 6.59], [9.96, 8.86, 1.0], [4.28, 8.14, 9.73], [8.4, 8.97, 4.89], [10.07, 0.52, 9.19], [4.9, 4.12, 8.37], [5.86, 3.69, 1.92], [4.06, 1.89, 7.48], [1.96, 2.0, 9.39], [6.48, 2.65, 9.73]], "Fe": [[7.61, 4.71, 0.52], [6.83, 0.08, 6.34], [0.81, 1.3, 7.03], [3.7, 5.66, 0.07], [0.6, 3.77, 4.33], [9.59, 4.83, 6.1], [10.03, 7.44, 6.07], [2.03, 9.52, 0.06], [6.19, 6.16, 8.94], [2.44, 7.35, 3.92], [4.07, 9.84, 3.16], [9.29, 0.25, 3.14], [2.79, 4.61, 4.41], [9.3, 8.08, 8.78], [5.89, 9.12, 1.27], [6.06, 4.71, 4.06], [4.26, 0.72, 9.56], [7.97, 6.35, 7.27], [9.65, 4.08, 1.94], [4.0, 6.68, 7.77], [0.2, 3.39, 8.05], [1.44, 5.68, 2.46], [4.95, 1.03, 5.32], [6.63, 1.91, 3.96], [7.81, 7.49, 0.41], [8.14, 0.2, 0.54], [4.53, 9.49, 7.45], [9.88, 6.39, 0.78], [3.45, 7.63, 1.78], [7.88, 6.03, 2.58], [2.74, 0.49, 6.04], [3.96, 5.18, 2.46], [8.04, 2.23, 2.0], [5.77, 6.39, 1.31], [0.5, 1.34, 1.37], [6.59, 2.67, 6.59], [8.3, 3.91, 4.15], [5.52, 1.34, 1.58], [9.04, 1.68, 5.27], [9.15, 2.62, 10.01], [1.09, 8.99, 7.73], [6.33, 9.52, 3.94], [10.0, 7.64, 3.38], [4.34, 6.29, 5.15], [1.98, 3.3, 2.22], [2.55, 8.02, 6.29], [2.52, 4.44, 8.34], [1.8, 7.09, 9.59], [9.15, 9.88, 6.96], [1.65, 9.49, 2.62], [1.67, 1.45, 3.97], [2.18, 3.15, 6.21], [4.62, 3.48, 5.57], [6.69, 8.98, 8.57], [7.98, 1.43, 8.23], [7.92, 4.14, 8.14], [7.77, 6.58, 4.87]]}}, "density": {"method": "The volume that VASP's r²SCAN gave after the learned potential's quench.", "known_error": "Against 31 measured amorphous metals it was 3% high on average, and its root-mean-square error in a change was 9%.", "g_per_cm3": 7.53}}